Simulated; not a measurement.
{"formula": "CaGeF6", "space_group": "Fm-3m", "property": "band gap under pressure", "method": {"name": "r²SCAN, from cells of slightly less and more volume with the shape and atoms relaxed, at 0 K", "program": "dft", "known_error": "In our tests of r²SCAN on nine mostly stiff crystals without moments, the gap's dE/d ln V was on average 1.0 eV from the measured one and its dE/dP 7 meV per GPa, though a soft crystal's error per GPa can be many times that."}, "notes": ["The remaining notes are on the crystal's structure and ground state.", "The gap of a halide in r²SCAN is typically 25 to 35% too narrow, by our tests."], "caution": "The crystal's structure or ground state is in some doubt; see the notes after the results.", "structure": {"cell": {"a": 8.081}, "sites": [["Ca", "4a", 0, 0, 0], ["Ge", "4b", 0.5, 0.5, 0.5], ["F", "24e", 0.2776, 0, 0]], "relaxed_in": "r²SCAN", "starting_structure": "a calculated one from the Open Quantum Materials Database"}, "values": {"gap_slope_with_pressure_meV_per_GPa": 83.7, "gap_slope_with_log_volume_eV": -5.53, "least_direct_gap_slope_with_log_volume_eV": -5.53, "hydrostatic_bulk_modulus_GPa": 66.1}, "ground_state": {"method": "r²SCAN", "program": "dft", "energy_above_hull_meV_per_atom": 7, "band_gap_eV": 7.37, "magnetic_order": "none"}, "notes_on_the_results": {"notes": ["With 2% less and more volume (steps of 0.02 in ln V), and the shape and atoms relaxed, the pressure changes by +1.40 and −1.25 GPa, which is a bulk modulus of 66.1 GPa.", "The r²SCAN gap changes by +112 meV when squeezed and by −109 meV when stretched, so dE/d ln V is −5.53 eV and dE/dP is 83.7 meV per GPa.", "The gap stays direct, so the least direct gap has nearly the same slope.", "The remaining notes are on the crystal's structure and ground state.", "The crystal lies 7 meV per atom above another structure of this formula, one built by analogy with a form of CaSnF₆, in space group R-3."]}, "run_times": {"this_property": ["r²SCAN relaxation in a fixed cell, 3 runs (8 atoms, 7×7×7 k-mesh): from 10 s (1 step) to 14 s (3 steps) on 4 vCPUs (AMD EPYC), summing to 37 s.", "r²SCAN single point with band energies, 3 runs (8 atoms, 4×4×4 k-mesh, bands at 22 k-points): 7 to 8 s each on 4 vCPUs (AMD EPYC), summing to 23 s.", "Together these used 4.0 vCPU-minutes."]}}